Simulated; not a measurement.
{"material": "amorphous SiO₂/largely crystalline HfO₂ with an oxide layer of 50% Eu and 50% La", "family": "dipole layers between amorphous silica and largely crystalline hafnia", "design": {"dopant": "La", "codopant": "Eu", "share": 50}, "added_cations_1e14_per_cm2": {"Eu": 3.63, "La": 3.63}, "method": "Learned potentials made this structure. NEP89 quenched the two films, and PET-MAD relaxed them, and then, with every mass set to 25 u, melted the middle of the stack at 5000 K, held it at 3200 K for 4.5 ps, cooled it to 1400 K in 9 ps and then to 100 K, and relaxed it. r²SCAN in VASP at 420 eV (PAW, Γ point, dipole correction) then relaxed it for up to 12 steps, towards 0.12 eV/Å. Atoms tagged 0 stayed where the potentials put them, and those tagged 2 moved as one body. A threshold shift is the vacuum step of a blank, which is the same stack with a layer of HfO₂, less this stack's. The learned potential is poor for open 4f shells, so it melted Y in place of Eu, and only the DFT relaxation tells the two apart. There Eu is trivalent, with its 4f electrons held in the core, so their levels are left out of the gap. Our DFT code has no PAW file of Eu, Gd or Yb with 4f in the core, so VASP calculated these cells. The undoped ones are our DFT code's.", "check_against_measurements": "This method missed its check: for six elements, differences between mean shifts were 0.32 V off, where 0.25 was allowed and predicting no change gives 0.44. That supports a large change's direction, and not its size. The other quantities are unchecked. No measured shift was compared for Eu.", "limits": "There is no silicon channel, gate metal or fixed charge, and the layer was put at the interface by hand. The potentials have no explicit long-range electrostatics. PET-MAD's energies favour large dipoles more than r²SCAN's do, so it probably exaggerates differences between layers. The slab's free faces can set its gap. The melt's height is fixed by an assumed volume for each oxide, which the added thickness mostly repeats.", "note": "This is one small glass. Its step scatters from glass to glass by 0.6 to 1.2 V, depending on the layer, so only the mean of many is a prediction. A state's shares are of its weight inside VASP's PAW spheres, and another division would give other shares.", "zero_of_the_shifts": "The blank only adds HfO₂ to HfO₂, which should shift nothing, yet its vacuum step lies 0.26 ± 0.05 V from that of the stack with no layer, for an unknown cause. So the zero of these shifts is unsure by about that much, and those from the blank were mostly more negative than the measured ones.", "threshold_shift_of_all_cells_V": {"mean": -0.536, "standard_error": 0.068, "cells": 127, "mean_from_the_stack_with_no_layer": -0.275}, "r2SCAN": {"vacuum_step_hafnia_less_silica_eV": -1.52, "slab_gap_eV": 3.967, "highest_filled_state_shares": {"Si": 0.01, "O": 0.96, "Hf": 0.0, "Eu": 0.02, "La": 0.01}, "lowest_empty_state_shares": {"Si": 0.0, "O": 0.18, "Hf": 0.68, "Eu": 0.13, "La": 0.01}, "threshold_shift_V": 0.012, "largest_force_left_eV_per_angstrom": 0.48, "dopants": {"Eu": {"effective_coordination_number": 5.8, "oxygen_bond_angstrom": 2.343, "share_of_its_oxygens_on_Si": 0.36, "share_of_its_oxygens_on_Hf": 0.68}, "La": {"effective_coordination_number": 5.42, "oxygen_bond_angstrom": 2.479, "share_of_its_oxygens_on_Si": 0.45, "share_of_its_oxygens_on_Hf": 0.55}}, "Si_O_Si_bridges": 41, "oxygens_on_one_Si": 13, "O_O_bonds": 0}, "structure_from_the_learned_potentials": {"cell_angstrom": [10.5, 10.5, 30.0], "elements": "Si O O O O O O Si O Si O O Si O Si Si O O O O O O O Si O Si Si Si O Si O O Si O Si O O O Si Si O O O O O O Si Si O O O O O O Si Si O O O O O Si Si O O O O Si O Si O Si O Hf Hf O Hf Hf Hf O O Hf Hf O O Hf Hf O Hf O O O O O O O Hf O Hf Hf O O O Hf O O O O O O Hf O O Hf O O O Hf O O O Hf O O O Hf O Hf O O O O O O O Hf Hf O Hf Hf O O O O O Eu O La La O Eu Eu O La O O O O O O O O Eu La", "tags": "00010101010100010110011010101001110000010110100111100011001011001011111012222121222122121121212221111221221122111111122222211221112121211221211111111111111111111111", "positions_angstrom": [[4.192, 7.309, 6.61], [10.113, 2.678, 7.286], [5.676, 0.878, 5.488], [6.089, 2.202, 9.912], [7.445, 2.252, 6.994], [7.444, 5.639, 15.545], [2.158, 2.069, 6.764], [6.315, 9.288, 11.502], [2.629, 6.923, 6.382], [1.415, 1.918, 12.92], [1.363, 6.406, 8.711], [0.682, 5.183, 11.019], [7.486, 5.762, 8.944], [6.693, 7.176, 8.831], [5.198, 10.013, 6.307], [7.519, 1.562, 10.363], [8.448, 8.192, 6.744], [7.719, 5.11, 10.383], [1.801, 7.193, 11.39], [10.499, 6.681, 6.343], [5.989, 3.708, 5.62], [3.697, 3.139, 10.471], [9.922, 7.575, 10.16], [3.377, 1.341, 7.56], [1.103, 5.43, 13.665], [1.363, 6.176, 7.083], [1.714, 5.74, 12.199], [5.959, 2.256, 6.37], [4.883, 1.552, 12.277], [1.162, 3.162, 7.446], [6.44, 9.789, 7.328], [8.268, 4.799, 12.95], [0.741, 6.649, 10.195], [9.759, 9.896, 11.388], [8.837, 1.728, 7.591], [5.156, 6.067, 6.251], [8.263, 9.516, 9.146], [6.666, 4.734, 7.99], [5.213, 7.354, 9.448], [6.104, 5.109, 14.835], [4.788, 8.552, 5.704], [6.853, 2.653, 17.064], [4.908, 6.218, 10.604], [4.737, 2.256, 7.47], [7.11, 0.227, 11.166], [1.644, 3.34, 9.002], [6.424, 5.077, 6.396], [6.693, 2.268, 15.441], [1.436, 0.37, 13.445], [5.785, 4.053, 11.719], [2.678, 2.668, 13.552], [8.926, 6.031, 8.261], [8.643, 1.626, 9.198], [3.774, 10.405, 6.976], [5.051, 2.568, 11.109], [7.601, 4.173, 11.686], [4.245, 7.67, 8.208], [7.83, 5.786, 5.896], [5.307, 8.745, 10.321], [1.404, 4.589, 6.76], [4.788, 5.038, 15.811], [8.935, 8.85, 10.518], [8.938, 6.659, 6.75], [8.978, 0.225, 6.978], [3.15, 9.334, 15.945], [2.813, 1.052, 9.058], [7.655, 8.304, 11.423], [2.367, 2.318, 10.008], [1.496, 1.901, 11.275], [4.854, 5.463, 12.04], [5.554, 9.41, 12.894], [8.029, 9.513, 7.536], [6.286, 5.017, 18.556], [9.534, 1.629, 24.085], [4.287, 9.462, 22.984], [0.788, 8.023, 24.509], [6.035, 1.627, 24.086], [1.504, 1.915, 17.367], [9.534, 6.878, 24.084], [4.299, 9.738, 20.788], [2.536, 8.346, 22.692], [7.784, 9.465, 22.988], [2.536, 6.875, 24.081], [4.407, 4.45, 20.925], [0.782, 5.582, 24.451], [0.786, 4.212, 22.983], [9.497, 5.516, 20.375], [7.78, 5.585, 24.458], [2.442, 0.119, 20.118], [0.845, 9.394, 20.875], [7.786, 2.777, 24.511], [3.188, 0.65, 18.129], [6.036, 3.098, 22.696], [2.533, 8.736, 18.776], [7.787, 8.026, 24.512], [4.285, 8.023, 24.51], [7.784, 4.215, 22.986], [8.1, 1.623, 15.018], [0.855, 5.276, 17.72], [6.023, 5.808, 20.427], [9.359, 9.303, 18.332], [2.536, 3.095, 22.691], [4.283, 2.774, 24.51], [4.256, 5.681, 17.799], [7.781, 0.336, 24.46], [9.524, 0.376, 22.5], [5.947, 2.074, 19.55], [2.477, 5.889, 16.647], [0.788, 2.774, 24.509], [2.531, 0.371, 22.499], [2.646, 3.753, 20.141], [7.748, 4.183, 20.807], [4.58, 6.93, 19.764], [4.722, 1.91, 17.63], [4.019, 3.641, 18.311], [0.723, 3.805, 16.13], [6.303, 3.502, 14.485], [0.786, 9.462, 22.983], [9.534, 8.35, 22.696], [6.031, 0.375, 22.5], [0.782, 0.333, 24.453], [4.285, 4.213, 22.983], [2.532, 5.621, 22.498], [3.146, 2.333, 16.251], [5.674, 10.321, 18.259], [6.036, 6.875, 24.085], [6.03, 5.624, 22.498], [7.58, 3.236, 18.978], [7.739, 9.842, 20.763], [2.557, 5.591, 19.071], [4.286, 0.332, 24.456], [0.292, 6.652, 19.419], [6.036, 8.348, 22.696], [8.625, 1.466, 19.021], [9.523, 5.625, 22.499], [6.01, 0.218, 20.283], [9.636, 10.368, 19.965], [9.535, 3.099, 22.696], [2.536, 1.626, 24.083], [4.131, 9.08, 17.596], [4.285, 5.581, 24.454], [0.196, 0.763, 16.496], [0.765, 4.375, 20.932], [3.146, 1.897, 20.384], [5.471, 1.211, 15.663], [8.623, 0.398, 16.893], [10.469, 2.531, 13.387], [7.944, 6.798, 17.526], [0.704, 8.742, 16.559], [5.204, 7.442, 17.247], [2.736, 4.238, 15.056], [9.78, 4.343, 14.413], [10.145, 6.585, 16.693], [9.495, 0.185, 13.455], [5.595, 5.873, 13.424], [9.268, 9.344, 15.443], [1.262, 3.426, 18.602], [0.783, 0.826, 19.178], [9.138, 4.608, 18.539], [8.04, 2.626, 11.508], [3.293, 5.238, 12.429], [7.848, 6.728, 20.035], [2.316, 7.262, 20.391], [3.949, 0.275, 13.942]]}, "structure_after_r2SCAN": {"cell_angstrom": [10.5, 10.5, 30.0], "elements": "Si O O O O O O Si O Si O O Si O Si Si O O O O O O O Si O Si Si Si O Si O O Si O Si O O O Si Si O O O O O O Si Si O O O O O O Si Si O O O O O Si Si O O O O Si O Si O Si O Hf Hf O Hf Hf Hf O O Hf Hf O O Hf Hf O Hf O O O O O O O Hf O Hf Hf O O O Hf O O O O O O Hf O O Hf O O O Hf O O O Hf O O O Hf O Hf O O O O O O O Hf Hf O Hf Hf O O O O O Eu O La La O Eu Eu O La O O O O O O O O Eu La", "tags": "00010101010100010110011010101001110000010110100111100011001011001011111012222121222122121121212221111221221122111111122222211221112121211221211111111111111111111111", "positions_angstrom": [[4.192, 7.309, 6.61], [10.113, 2.678, 7.286], [5.676, 0.878, 5.488], [6.089, 2.204, 9.867], [7.445, 2.252, 6.994], [7.682, 5.937, 15.226], [2.158, 2.069, 6.764], [6.301, 9.273, 11.514], [2.629, 6.923, 6.382], [1.418, 2.102, 12.926], [1.363, 6.406, 8.711], [0.764, 5.324, 11.052], [7.486, 5.762, 8.944], [6.693, 7.176, 8.831], [5.198, 10.013, 6.307], [7.499, 1.534, 10.34], [8.448, 8.192, 6.744], [7.745, 5.085, 10.358], [1.93, 7.36, 11.241], [10.499, 6.681, 6.343], [5.989, 3.708, 5.62], [3.705, 3.141, 10.464], [9.95, 7.657, 10.176], [3.377, 1.341, 7.56], [1.29, 5.83, 13.608], [1.363, 6.176, 7.083], [1.862, 5.955, 12.117], [5.959, 2.256, 6.37], [4.97, 1.614, 12.279], [1.162, 3.162, 7.446], [6.44, 9.789, 7.328], [8.339, 4.82, 12.867], [0.775, 6.751, 10.169], [9.664, 9.926, 11.504], [8.837, 1.728, 7.591], [5.156, 6.067, 6.251], [8.263, 9.516, 9.146], [6.666, 4.734, 7.99], [5.213, 7.354, 9.448], [6.328, 5.386, 14.561], [4.788, 8.552, 5.704], [7.083, 3.073, 16.81], [4.894, 6.111, 10.43], [4.737, 2.256, 7.47], [7.05, 0.191, 11.089], [1.644, 3.34, 9.002], [6.424, 5.077, 6.396], [6.757, 2.525, 15.255], [1.445, 0.542, 13.485], [5.816, 4.059, 11.678], [2.741, 2.803, 13.462], [8.926, 6.031, 8.261], [8.643, 1.626, 9.198], [3.774, 10.405, 6.976], [5.076, 2.591, 11.076], [7.648, 4.146, 11.656], [4.245, 7.67, 8.208], [7.83, 5.786, 5.896], [5.263, 8.692, 10.375], [1.404, 4.589, 6.76], [5.052, 5.454, 15.572], [8.906, 8.886, 10.55], [8.938, 6.659, 6.75], [8.978, 0.225, 6.978], [3.309, 9.705, 15.991], [2.813, 1.052, 9.058], [7.624, 8.274, 11.406], [2.366, 2.323, 10.012], [1.485, 1.947, 11.281], [4.954, 5.502, 11.909], [5.519, 9.457, 12.884], [8.029, 9.513, 7.536], [6.521, 5.619, 18.254], [9.828, 2.442, 23.764], [4.58, 10.276, 22.663], [1.081, 8.837, 24.187], [6.329, 2.441, 23.764], [1.529, 2.436, 17.087], [9.828, 7.692, 23.763], [4.602, 10.442, 20.511], [2.83, 9.159, 22.37], [8.078, 10.279, 22.666], [2.829, 7.688, 23.76], [4.676, 5.238, 20.61], [1.076, 6.396, 24.129], [1.079, 5.025, 22.661], [9.694, 6.247, 19.987], [8.074, 6.398, 24.136], [2.751, 0.782, 19.877], [1.122, 10.143, 20.632], [8.08, 3.591, 24.19], [3.586, 1.07, 17.978], [6.329, 3.911, 22.374], [2.732, 9.321, 18.633], [8.08, 8.84, 24.19], [4.578, 8.837, 24.189], [8.078, 5.028, 22.664], [8.03, 1.664, 14.824], [1.067, 5.726, 17.428], [6.283, 6.554, 20.053], [9.681, 9.951, 18.368], [2.829, 3.909, 22.369], [4.577, 3.588, 24.188], [4.485, 6.245, 17.429], [8.074, 1.149, 24.138], [9.817, 1.189, 22.179], [6.198, 2.697, 19.288], [2.684, 6.275, 16.328], [1.081, 3.587, 24.188], [2.824, 1.184, 22.178], [2.956, 4.421, 19.817], [7.992, 4.946, 20.498], [4.844, 7.668, 19.323], [4.873, 2.479, 17.488], [4.288, 4.278, 18.053], [0.867, 4.093, 15.99], [6.394, 3.759, 14.29], [1.08, 10.275, 22.662], [9.828, 9.163, 22.375], [6.324, 1.188, 22.178], [1.076, 1.146, 24.131], [4.579, 5.026, 22.661], [2.826, 6.434, 22.177], [3.255, 2.807, 16.199], [6.166, 10.741, 18.069], [6.329, 7.689, 23.763], [6.323, 6.438, 22.177], [7.782, 3.911, 18.681], [8.05, 10.556, 20.556], [2.809, 6.212, 18.721], [4.579, 1.146, 24.134], [0.466, 7.318, 18.851], [6.33, 9.162, 22.375], [8.869, 2.165, 18.877], [9.817, 6.438, 22.178], [6.328, 0.868, 20.013], [9.936, 11.164, 19.855], [9.829, 3.913, 22.375], [2.829, 2.439, 23.761], [4.432, 9.55, 17.565], [4.579, 6.395, 24.133], [0.278, 1.06, 16.297], [1.086, 5.288, 20.607], [3.482, 2.574, 20.024], [5.465, 1.607, 15.602], [8.558, 0.797, 16.937], [10.524, 2.771, 13.416], [8.158, 7.446, 16.944], [0.864, 9.209, 16.756], [5.469, 7.974, 16.849], [2.968, 4.565, 14.813], [9.903, 4.928, 14.424], [10.323, 6.778, 16.175], [9.583, 0.337, 13.548], [5.804, 6.093, 13.143], [9.049, 9.42, 15.76], [1.563, 3.963, 18.378], [1.088, 1.478, 18.916], [9.423, 5.137, 18.292], [8.022, 2.586, 11.499], [3.407, 5.368, 12.38], [8.091, 7.426, 19.611], [2.464, 7.779, 20.172], [3.96, 0.384, 13.925]]}, "run_times": ["melt and quench of 2 cells with the learned potential PET-MAD, 64 runs (164 atoms): 2,066 to 4,894 s each on 4 vCPUs (AMD EPYC, Intel Xeon).", "r²SCAN relaxation in VASP, 127 runs (164 atoms): 2,316 to 6,812 s each on 16 vCPUs (AMD EPYC, Intel Xeon).", "HSE06 single point in VASP, 4 runs (164 atoms): 1,960 to 2,099 s each on 16 vCPUs (AMD EPYC)."]}